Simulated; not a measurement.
{"fragment": "Ti(C6H6)2", "formula": "TiC12H12", "covered_by": "Si*, 32 in the cell, or 17.6 a nm²", "abbreviations": {"C6H6": "benzene, C6H6"}, "face": "C54-TiSi₂(111)", "about": "Part of a network of reactions for the thermal atomic layer deposition of TiSi2 on itself. The slab was cut from the crystal at rev-vdW-DF2's lattice (a = 4.805, b = 8.267, c = 8.541 Å), and is 6.9 Å thick, with its lowest 42% of atoms held and Si outermost. In rev-vdW-DF2 it had the lowest surface energy of 26 endings of 9 low-index faces that aren't polar, each in its smallest cell, at chemical potentials midway between those of the film's equilibria with its two neighbouring solids. In rev-vdW-DF2's tests of this slab with Cl, CO and an adatom, a finer k-mesh than the energies' moved an energy of adsorption by up to 0.01 eV (1.1%), a wider cell (where the site was the same) by 0.006 eV (0.5%), and more held layers by 0.04 eV (3.5%), where the percentages are of those energies' mean size. The film is taken to be this form of the crystal, though it may grow in another, or be amorphous.", "method": "Plane-wave PAW DFT in our DFT code. rev-vdW-DF2 made the structures and vibrations, from starts that learned potentials proposed, and r²SCAN+rVV10, optB88-vdW and RPBE are single points on those structures. optB88-vdW is close kin to rev-vdW-DF2, so their agreement shows little. RPBE has no dispersion, so it binds large fragments too weakly, to the slab and to each other. A star marks what is adsorbed. Energies are electronic, with no zero-point energy unless they say so. PET-MAD ran with D3 dispersion. The slab is Ti32Si64, with its lowest 40 atoms held, in a cell of 1.82 nm² by 27.5 Å, with a dipole correction. Its k-mesh is 2×2 shifted for structures and 2×2 shifted for energies, which are extrapolated from a Gaussian smearing of 0.2 eV. Each energy had a search for lower electronic states. rev-vdW-DF2's also tested for a magnet, and the other methods have spin only where it found one. In a bond or a structure the slab's atoms are marked (s) and the layer's (l), and z is from the slab's highest atom under the layer alone. Atoms count as bonded within 1.22 times the sum of their covalent radii plus 0.1 Å, and hollows of different stacking aren't told apart. Wavenumbers are with the slab held still, so by the reduced mass the stretch of a bond to one of its atoms is too low, by up to about half where that atom is much the lighter. The layer is held still too, so the stretch of a heavy atom's bond to one of its light atoms can be several times too low. The layer serves as the surface. Its atoms stay near their places in the lowest arrangement found in which all touch the slab, and none of the slab's moves by over about 1.8 Å. Each energy is taken against that layer alone. Whatever the equation names is added to the whole layer. Whether such a layer would form, or last at a process's temperature, isn't tested here.", "the_layer_alone_in_rev-vdW-DF2": {"copies_by_their_bonds": {"Si to 2 Si and 1 Ti": 10, "Si to 1 Si": 8, "Si to 4 Si and 2 Ti": 8, "Si to 3 Si and 1 Ti": 6}, "contacts_of_bonding_length_between_copies": {"Si–Si": 56}, "it_rebuilds_the_face": "It moves atoms of the slab by up to about 1.1 Å."}, "known_errors": ["Against 9 binding energies of H, O and small molecules on Ru, Rh and Ir, derived from measurements, the mean absolute error was 0.33 eV (29% of the mean size) in rev-vdW-DF2, 0.49 (43%) in r²SCAN+rVV10, 0.33 (29%) in optB88-vdW and 0.29 (25%) in RPBE. In rev-vdW-DF2, all of them were too strong. RPBE's error is mostly that of NH₃ and two alkanes, which it binds too weakly or not at all. In rev-vdW-DF2, 7 differences between them of over 0.2 eV (0.61 on average) were 25% off, and 100% had the right sign. So rev-vdW-DF2 missed our pass mark (0.2 eV and 25%, with differences under 50% off and 85% right in sign). Trends between faces are barely tested. No measured case had a halogen, a precursor or a large ligand, or was on Mo or a compound.", "In all 26 whole reactions that were checked against tabulated enthalpies (of metal halides, carbonyls and RuO₄), all four methods put the way from the gaseous precursor to the film too far uphill, by a mean 1.6 to 1.9 eV a molecule (47% to 57% of the mean size). Their spread doesn't show this error, and how it's shared among the steps is unknown.", "That check is of clean faces. Among spectators only two values were checked, water's binding among O on Ru and CO's barrier to burning among O on Rh (with 0.44 of a layer, against the measured 0.5), and the mean absolute error was 0.18 eV (20% of the mean size) in rev-vdW-DF2, 0.33 (37%) in r²SCAN+rVV10, 0.18 (21%) in optB88-vdW and 0.27 (30%) in RPBE. These are too few for a pass.", "A lower arrangement may exist. A fragment that is no step's reactant has seldom had such a start.", "Of 161 random states and tops on covered faces, a search twice as long from another seed found one lower by over 0.1 eV for 29 (18%), by 1.12 eV at most, and only a higher one for 25. It found one for 1 of the 2 that had none.", "In 14 random cases with no spin in the narrower cells, VASP's r²SCAN+rVV10 gave the saddles' heights over their two ends within 0.008 eV of this program's on average (1.0% of their mean size), and 0.04 eV at worst."], "search": "The learned potential PET-MAD relaxed 112 starts, and then 96 changes to the lowest. The starts brought the free molecule down onto the layer, and as that could bond its centre to the surface, 72 more were docked. Another learned potential relaxed the lowest again, with more starts. DFT relaxed 4 of the proposed structures.", "reaction": "Ti(C6H6)2(g) → Ti(C6H6)2*", "its_energy_eV": {"covered": {"rev-vdW-DF2": -1.32, "r²SCAN+rVV10": -1.58, "optB88-vdW": -1.41, "RPBE": 0.13, "range": "1.71 eV, 154% of their mean size (0.26 eV without RPBE)", "signs": "differ, but only by RPBE's"}, "clean": {"rev-vdW-DF2": -1.06, "r²SCAN+rVV10": -1.16, "optB88-vdW": -1.16, "RPBE": 0.24}}, "rise_from_the_clean_face_eV": {"rev-vdW-DF2": -0.26, "r²SCAN+rVV10": -0.42, "optB88-vdW": -0.25, "RPBE": -0.11, "range": "0.31 eV, 119% of their mean size (0.17 eV without RPBE)", "signs": "agree"}, "in_rev-vdW-DF2": {"bonded": "Ti to 1 Si", "bonded_on_the_clean_face": "Ti to 1 Si", "bonds_to_the_slab_Å": {"Ti1–Si(l)": [2.78]}, "own_bonds_Å": {"Ti1–C2": 2.34, "Ti1–C4": 2.34, "C2–C4": 1.41, "Ti1–C6": 2.29, "C4–C6": 1.43, "Ti1–C8": 2.36, "C6–C8": 1.42, "Ti1–C10": 2.37, "C8–C10": 1.4, "Ti1–C12": 2.34, "C2–C12": 1.41, "C10–C12": 1.42, "Ti1–C14": 2.28, "Ti1–C16": 2.34, "C14–C16": 1.42, "Ti1–C18": 2.34, "C16–C18": 1.41, "Ti1–C20": 2.34, "C18–C20": 1.41, "Ti1–C22": 2.38, "C20–C22": 1.42, "Ti1–C24": 2.36, "C14–C24": 1.42, "C22–C24": 1.4}, "bader_charge_e": 0.51, "bader_charges_e": {"Ti1": 1.38, "C2": -0.11, "C4": -0.1, "C6": -0.14, "C8": -0.12, "C10": -0.14, "C12": -0.14, "C14": -0.14, "C16": -0.1, "C18": -0.11, "C20": -0.14, "C22": -0.13, "C24": -0.12}, "work_function_eV": {"the_layer_alone": 4.96, "with_it": 3.69}, "moment_of_the_cell_μB": 0.82, "wavenumbers_cm-1": "42 50 55 66 72 82 109 122 199 236 268 285 344 348 369 386 386 431 433 586 592 593 599 615 626 730 741 795 799 825 831 858 860 903 907 925 927 960 963 983 986 999 1003 1007 1012 1111 1111 1119 1122 1127 1139 1308 1309 1364 1365 1418 1419 1424 1429 1446 1448 1476 1500 3059 3072 3083 3083 3094 3095 3102 3105 3111 3117 3122 3127", "structure_Å": "Ti1 0.00 0.00 4.94; C2 1.12 1.73 6.05; H3 2.10 1.68 6.53; C4 -0.04 1.43 6.79; H5 0.05 1.16 7.84; C6 -1.32 1.40 6.16; H7 -2.21 1.15 6.74; C8 -1.44 1.86 4.82; H9 -2.42 1.91 4.33; C10 -0.28 2.21 4.12; H11 -0.38 2.55 3.08; C12 1.02 2.09 4.69; H13 1.90 2.34 4.10; C14 -1.06 -1.62 6.15; H15 -1.99 -1.52 6.72; C16 0.19 -1.42 6.79; H17 0.22 -1.14 7.84; C18 1.40 -1.51 6.06; H19 2.35 -1.28 6.54; C20 1.37 -1.88 4.70; H21 2.29 -1.98 4.12; C22 0.12 -2.23 4.11; H23 0.10 -2.58 3.08; C24 -1.09 -2.09 4.81; H25 -2.03 -2.31 4.31; Si(l) 0.16 0.06 2.16"}, "doubts": ["Some of these results are doubtful; see the notes after them."], "notes_on_the_results": {"doubts": ["The layer itself may not last. In rev-vdW-DF2 a structure of it in which a copy rose out of contact with the slab lay 0.14 eV lower, and was set aside."]}, "run_times": ["a search for a fragment's layers with the learned potential PET-MAD (136 atoms): 6,369 s on 16 vCPUs (AMD EPYC).", "anneals by molecular dynamics, and relaxations with a learned potential, and not DFT (128 atoms): 75 s on one shared H100.", "relaxations with a learned potential, and not DFT, 2 runs (128 to 153 atoms): 3 to 39 s each on one shared H100.", "rev-vdW-DF2 relaxation of a slab in our DFT code, 8 runs (128 to 153 atoms): 92 to 1,358 s each on 16 vCPUs (AMD EPYC, Intel Xeon).", "rev-vdW-DF2 single point on a slab in our DFT code, with a search for lower electronic states, 4 runs (128 to 153 atoms): 37 to 383 s each on 16 vCPUs (AMD EPYC, Intel Xeon).", "a search for a fragment's poses with the learned potential PET-MAD (153 atoms): 1,751 s on 16 vCPUs (Intel Xeon).", "r²SCAN+rVV10 single point on a slab in our DFT code, with a search for lower electronic states, 2 runs (128 to 153 atoms): 195 to 262 s each on 16 vCPUs (AMD EPYC, Intel Xeon).", "optB88-vdW single point on a slab in our DFT code, with a search for lower electronic states, 2 runs (128 to 153 atoms): 40 to 243 s each on 16 vCPUs (AMD EPYC).", "RPBE single point on a slab in our DFT code, with a search for lower electronic states, 2 runs (128 to 153 atoms): 28 to 137 s each on 16 vCPUs (AMD EPYC).", "rev-vdW-DF2 force constants of an adsorbate by finite differences in our DFT code, 5 runs (153 atoms): 1,268 to 4,826 s each on 16 vCPUs (AMD EPYC, Intel Xeon)."]}